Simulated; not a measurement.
{"formula": "Fe3Ga2Si3", "space_group": "P-1", "property": "band gap and magnetic moments under pressure", "method": {"name": "r²SCAN, from cells of slightly less and more volume with the shape and atoms relaxed, at 0 K", "program": "dft", "known_error": "In our tests of r²SCAN on nine mostly stiff crystals without moments, the gap's dE/d ln V was on average 1.0 eV from the measured one and its dE/dP 7 meV per GPa, though a soft crystal's error per GPa can be many times that, and those tests say nothing of a magnet's slopes."}, "notes": ["The remaining notes are on the crystal's structure and ground state.", "r²SCAN puts the magnetic metals Cr, Fe and Co too low in energy beside many of their compounds, so one that has been made can seem unstable, most of all where that element is among its competing phases.", "In an intermetallic compound, boride, carbide or silicide of a transition metal, the gap in r²SCAN can be too wide as well as too narrow.", "r²SCAN can choose the wrong magnetic order, or give one to a crystal that really has none."], "caution": "Some of these results are doubtful; see the notes after them.", "structure": {"cell": {"a": 4.574, "b": 6.339, "c": 7.454, "alpha": 102.58, "beta": 107, "gamma": 100.24}, "sites": [["Fe", "2i", 0.0404, 0.2886, 0.4173], ["Fe", "2i", 0.1332, 0.3156, 0.0557], ["Fe", "2i", 0.3655, 0.0311, 0.2342], ["Ga", "2i", 0.0324, 0.6299, 0.2678], ["Ga", "2i", 0.4271, 0.6765, 0.0721], ["Si", "2i", 0.1842, 0.9744, 0.891], ["Si", "2i", 0.2679, 0.026, 0.5227], ["Si", "2i", 0.4627, 0.5931, 0.6496]], "relaxed_in": "r²SCAN", "starting_structure": "a guess, made by putting other elements into another crystal's structure, and relaxing or resizing it with learned potentials"}, "values": {"gap_slope_with_pressure_meV_per_GPa": null, "gap_slope_with_log_volume_eV": null, "least_direct_gap_slope_with_log_volume_eV": -0.89, "log_moment_slope_with_log_volume": null, "hydrostatic_bulk_modulus_GPa": 154}, "ground_state": {"method": "r²SCAN", "program": "dft", "energy_above_hull_meV_per_atom": 68, "band_gap_eV": 0.36, "magnetic_order": "antiferromagnetic", "kind_of_order_is_decided_in_this_method": false}, "notes_on_the_results": {"notes": ["With 1% less and more volume (steps of 0.01 in ln V), and the shape and atoms relaxed, in the same magnetic order, the pressure changes by +1.59 and −1.49 GPa, which is a bulk modulus of 154 GPa. Each 1% of volume changes a by 0.33%, b by 0.34% and c by 0.35%, and the angles too.", "The r²SCAN gap changes by +15 meV when squeezed and by −27 meV when stretched. Those make no single slope, as the bottom of the conduction bands moves to another k-point when squeezed. The squeezed side alone gives a dE/d ln V of −1.46 eV and the stretched side −2.73, and neither counts as a result.", "The least direct gap changes by +8 meV when squeezed and by −9 meV when stretched, so its dE/d ln V is −0.89 eV and its dE/dP is 5.8 meV per GPa.", "The moments are lost when squeezed, so no slope is given. From the squeezed cell to the stretched one, the integral of the spin density's size is 0.014, 0.113 and 0.168 μB per atom.", "A slope of under 1 eV in the volume is within the method's error, so even its sign is unsure.", "The remaining notes are on the crystal's structure and ground state.", "The magnetic order is undecided, since the lowest states are too close to rank with confidence."]}, "run_times": {"this_property": ["r²SCAN relaxation in a fixed cell, 10 runs (16 atoms, 240 k-points, spin-polarised): from 92 s (1 step) to 5.5 min (6 steps) on 16 vCPUs (AMD EPYC), summing to 39 min.", "r²SCAN single point with band energies, 3 runs (16 atoms, 240 k-points, spin-polarised): from 87 s to 2.2 min (both of those: bands at 84 k-points) on 16 vCPUs (AMD EPYC), summing to 5.2 min.", "Together these used 12 vCPU-hours."]}}